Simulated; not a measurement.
{"formula": "Sr2MgRh4P3", "space_group": "P-4m2", "property": "electric field gradients and quadrupole couplings", "method": {"name": "r²SCAN", "program": "dft", "known_error": "In our tests on 74 crystals, 83 quadrupole couplings of various elements lay typically 10% from the measured ones, and within 25% four times in five, though small ones can be far off."}, "notes": ["The gradients are for atoms at rest. Vzz is the tensor's principal value of largest size. A coupling is the size of eQVzz/h, for the isotope's tabulated quadrupole moment Q (Stone, IAEA, INDC(NDS)-0833, 2021). A site's number counts its element's sites in the structure's order."], "caution": "Some of these results are doubtful; see the notes after them.", "values": {"sites": {"Sr": {"Vzz_1e21_V_per_m2": 3.31, "asymmetry": 0.31, "isotope": "87Sr", "quadrupole_coupling_size_MHz": 24.4, "highest_NQR_line_MHz": 4.04}, "Mg": {"Vzz_1e21_V_per_m2": 0.13, "asymmetry": 0.0, "Vzz_axis": "along c", "isotope": "25Mg", "quadrupole_coupling_size_MHz": 0.632, "highest_NQR_line_MHz": 0.189}, "Rh1": {"Vzz_1e21_V_per_m2": -2.7, "asymmetry": 0.0}, "Rh2": {"Vzz_1e21_V_per_m2": 0.85, "asymmetry": 0.0}, "Rh3": {"Vzz_1e21_V_per_m2": 14.4, "asymmetry": 0.34}, "P1": {"Vzz_1e21_V_per_m2": -0.4, "asymmetry": 0.0}, "P2": {"Vzz_1e21_V_per_m2": -2.71, "asymmetry": 0.5}}}, "structure": {"cell": {"a": 4.113, "c": 10.217}, "sites": [["Sr", "2g", 0, 0.5, 0.2508], ["Mg", "1a", 0, 0, 0], ["Rh", "1c", 0.5, 0.5, 0.5], ["Rh", "1d", 0, 0, 0.5], ["Rh", "2g", 0, 0.5, 0.8549], ["P", "1b", 0.5, 0.5, 0], ["P", "2g", 0, 0.5, 0.6281]], "relaxed_in": "r²SCAN", "starting_structure": "a calculated one from the Alexandria database"}, "ground_state": {"method": "r²SCAN", "program": "dft", "energy_above_hull_meV_per_atom": 101, "magnetic_order": "none"}, "notes_on_the_results": {"notes": ["At Mg, a coarser mesh of k-points changes the gradient by 8%.", "At Sr, Rh1, Rh2, Rh3, P1 and P2, a coarser mesh of k-points may change the gradient by up to a quarter, or by 0.04 × 10²¹ V/m² where it is small."]}, "run_times": {"this_property": ["r²SCAN single point with electric field gradients, 2 runs (10 atoms): 12 s (2,250 k-points) and 17 s (1,152 k-points) on 16 vCPUs."]}}